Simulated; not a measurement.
{"formula": "YRh2Al9", "space_group": "I4_1/amd", "property": "plasma frequency and Fermi velocity", "method": {"name": "r²SCAN", "program": "The DFT code and BoltzTraP2 26.3.1", "known_error": "In our tests on 28 metals, its plasma frequencies missed the measured ones by 13% in the median and were mostly too high, most of all in the magnets Fe and FeSn, at 1.7 and 2.6 times the measured."}, "notes": ["BoltzTraP2 interpolated the bands from 7469 irreducible k-points. The sums over the Fermi surface are at 300 K, without spin–orbit coupling. The plasma frequency is Drude's, unscreened. All electrons are taken to have one mean free path λ, which isn't calculated. Correlations that make electrons heavier are left out."], "structure": {"origin_choice": 2, "cell": {"a": 10.69, "c": 6.837}, "sites": [["Y", "4a", 0, 0.75, 0.125], ["Rh", "8d", 0, 0, 0.5], ["Al", "4b", 0, 0.25, 0.375], ["Al", "32i", 0.1218, 0.0503, 0.1842]], "relaxed_in": "r²SCAN", "starting_structure": "a calculated one from the Alexandria database"}, "values": {"plasma_frequency_eV": 2.25, "rms_fermi_velocity_1e5_m_per_s": 3.12, "resistivity_times_mean_free_path_1e-16_ohm_m2": 34.0, "lowest_plasma_frequency_eV": 1.94, "highest_plasma_frequency_eV": 2.77, "resistivity_times_mean_free_path_along_best_axis_1e-16_ohm_m2": 24.0, "resistivity_times_mean_free_path_along_worst_axis_1e-16_ohm_m2": 43.0}, "ground_state": {"method": "r²SCAN", "program": "dft", "energy_above_hull_meV_per_atom": 64, "magnetic_order": "none"}, "notes_on_the_results": {"notes": ["The plasma frequency is 1.94 eV in the ab plane and 2.77 along c, with a root mean square of 2.25. On their own k-mesh, these sums have 0.32 states per eV and atom at the Fermi level.", "The resistivity times λ is 43.0 × 10⁻¹⁶ Ω m² in the ab plane and 24.0 along c, with a harmonic mean of 34.0."]}, "run_times": {"this_property": ["r²SCAN single point with band energies, 21 runs (24 atoms, 108 k-points): from 7 s (bands at 29 k-points) to 1.9 min (bands at 1,067 k-points) on 16 vCPUs, summing to 16 min.", "BoltzTraP2, band interpolation and Boltzmann transport, 6 runs (24 atoms, 7 bands): from 3 s (29 irreducible k-points) to 58 s (2,615 irreducible k-points) on 4 vCPUs (AMD EPYC), summing to 80 s.", "BoltzTraP2, band interpolation and Boltzmann transport (24 atoms, 7 bands, 7,469 irreducible k-points): 5.5 min on 32 vCPUs (AMD EPYC).", "Together these used 7.2 vCPU-hours."]}}